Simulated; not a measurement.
{"formula": "PbSe", "space_group": "Fm-3m", "property": "relaxed structure and ground state", "method": {"name": "r²SCANh", "program": "dft", "in_general": "The crystal is relaxed with density functional theory in a plane-wave PAW code, using r²SCANh, a hybrid of r²SCAN with a tenth of exact exchange, with spin. DFT starts from a learned potential's guess (PET-MAD or PET-OMat) where that lies near the starting structure, and from the starting structure too where the guess goes far. A few collinear magnetic orders are tried wherever a moment survives, and the relaxation keeps the starting symmetry unless such an order lowers it. All this is at 0 K, for perfectly ordered crystals, without zero-point energy, spin–orbit coupling, a Hubbard U or long-range dispersion forces. Here r²SCAN relaxes each crystal first and searches its magnetic orders. r²SCANh then relaxes it again on a coarser k-mesh, and its energy is corrected to the usual mesh by the change that r²SCAN shows between the two. That leaves an error of about 2 meV per atom in an insulator, and up to 20 in a metal. Where both functionals give a crystal no moments and a gap of over 0.15 eV, and r²SCAN shows that the coarser mesh displaces its structure, that is corrected in the same way.", "caveats": ["Spin–orbit coupling, which is left out, may narrow or close this gap. In our tests on 186 insulators with lead, pooled over methods from PBE and r²SCAN to hybrids and G₀W₀, it took 0.3 eV off the gap in the median, and up to 1.4."]}, "structure": {"cell": {"a": 6.167}, "sites": [["Pb", "4a", 0, 0, 0], ["Se", "4b", 0.5, 0.5, 0.5]], "relaxed_in": "r²SCANh", "starting_structure": "a measured one from the Crystallography Open Database", "before_relaxation": {"space_group": "Fm-3m", "cell": {"a": 6.121}, "sites": [["Pb", "4a", 0, 0, 0], ["Se", "4b", 0.5, 0.5, 0.5]]}}, "values": {"volume_Å3_per_atom": 29.31, "density_g_per_cm3": 8.11, "formation_energy_eV_per_atom": -0.684, "band_gap_eV": 0.99, "least_direct_gap_eV": 0.99, "magnetic_order": "none"}, "measured": ["Measured at 298 K: a = 6.121 Å (Noda et al., Acta Crystallographica C, 1987; COD 9011360). The relaxed volume is 2.3% larger."], "notes_on_the_results": {"notes": ["Relaxed PbSe: space group Fm-3m, 2 atoms in the primitive cell, 29.31 Å³ per atom, 8.11 g/cm³", "Neighbours: Pb has 6 Se at 3.08 Å [PbSe₆ octahedron]. Se has 6 Pb at 3.08 Å.", "Formation energy: −0.684 eV per atom, from fcc Pb (space group Fm-3m) and trigonal Se (space group P3_121).", "Magnetism: no moments.", "r²SCAN had relaxed the crystal to 29.46 Å³ per atom.", "Band gap (r²SCANh): 0.99 eV, direct, at L. Spin–orbit coupling, which is left out, may narrow or close this gap. In our tests on 186 insulators with lead, pooled over methods from PBE and r²SCAN to hybrids and G₀W₀, it took 0.3 eV off the gap in the median, and up to 1.4. On this structure r²SCAN's gap is 0.65 eV, and direct."]}, "run_times": {"this_calculation": ["r²SCAN single point, 4 runs (2 atoms): from 1 s (5×5×5 k-mesh) to 2 s (864 k-points) on 4 vCPUs (Intel Xeon), summing to 7 s.", "r²SCAN relaxation (2 atoms, 7×7×7 k-mesh, 4 steps): 4 s on 4 vCPUs (Intel Xeon).", "r²SCANh relaxation (2 atoms, 5×5×5 k-mesh, 4 steps): 16 s on 16 vCPUs (Intel Xeon).", "r²SCAN single point with band energies, 2 runs (2 atoms, 7×7×7 k-mesh): 1 s (bands at 3 k-points) and 2 s (bands at 72 k-points) on 4 vCPUs (Intel Xeon).", "r²SCANh single point (2 atoms, 6×6×6 k-mesh): 4 s on 16 vCPUs (Intel Xeon).", "Together these used 6.3 vCPU-minutes."]}}